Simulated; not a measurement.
{"formula": "CoPt3O8", "space_group": "R-3m", "property": "lattice thermal conductivity", "of": {"temperature_K": 600}, "method": {"name": "the phonons' Boltzmann equation with three-phonon, four-phonon and isotope scattering but none by spins, and wave-like tunnelling between branches, on forces from r²SCAN+rVV10", "program": "The DFT code, phono3py 4.13 and FourPhonon 1.3, with our own scripts for the force constants", "known_error": "In our test of r²SCAN+rVV10 near 300 K on 14 crystals of layers or chains, and none of molecules, it was typically a factor of 1.4 from the measured value, and mostly too high. None of those was a metal or a magnet, or held hydrogen."}, "notes": ["The conductivity is a mean over directions, for the perfect lattice as it is at 0 K, whether or not that survives to this temperature.", "The force constants were fitted to the forces in 46 randomly displaced supercells, with Born charges found by perturbation theory with PBEsol+U, on the crystal as relaxed in that, with a U of 3.32 eV on Co.", "Across weak bonds the value is the least sure: in three layered crystals, other random supercells moved it by 11 to 24%, and the ratio of the best direction to the worst by up to 37%.", "The forces are those of the antiferromagnetic state that was calculated, at 0 K. Heat that the spins carry is left out, and so is their scattering of phonons. That scattering would lower the lattice's part, above all where the spins are disordered. In our test at 300 K, MnF₂, MnO and MnTe, and NiO and Fe₂O₃ with a U, came out at 0.7 to 1.4 times their measured conductivities, but Cr₂O₃ at 3.4 times.", "The strongest bonds set the cubic forces' share, which says little of a loosely held atom.", "The carriers' medians are weighted by the heat that each mode carries, and that of the free path needn't be the product of the other two. These medians follow whichever modes still carry the heat, so more scattering can raise them.", "The carriers' speed along a direction is only its part that way, and the figures that name no direction are of the mean.", "Branches are counted from the lowest at each wavevector.", "The phonons' mesh has 729 wavevectors, and a listed mode's share of the heat is that of all its equivalent wavevectors together. The modes nearest Γ also stand for the longer waves that the mesh misses, so their shares, and those of the lowest frequencies, depend on the mesh.", "Tunnelling between branches is in the conductivity, and is left out of the shares of the heat and of the medians.", "The grains' walls are taken to scatter every phonon. The values by axis within one grain include tunnelling.", "The crystal is taken as perfectly ordered, and any mixing of its elements on one kind of site, as in a solid solution, would usually lower the conductivity, and greatly if their masses differ widely.", "An element's sites are numbered in the order in which the structure lists them.", "The heat capacity and the diffusivity too are the vibrations' alone.", "Wavevectors q are in the reciprocal axes of the conventional cell.", "The values leave out spin–orbit coupling.", "The remaining notes are on the crystal's structure and ground state.", "Without a U, the gap in r²SCAN+rVV10 of a compound with moments on an open d shell can be several times too narrow.", "r²SCAN+rVV10 can choose the wrong magnetic order, or give one to a crystal that really has none."], "caution": "The crystal's structure or ground state is in some doubt; see the notes after the results.", "values": {"conductivity_W_per_m_K": 37, "conductivity_by_axis_W_per_m_K": {"a": 55, "b": 55, "c": 2.4}, "isotopically_pure_conductivity_W_per_m_K": 38, "conductivity_in_100_nm_grains_W_per_m_K": 20, "conductivity_by_axis_within_one_100_nm_grain_W_per_m_K": {"a": 30, "b": 30, "c": 1.4}, "frequency_below_which_heat_is_carried_in_100_nm_grains_cm-1": {"50%": 111, "90%": 228}, "percent_of_heat_by_the_lowest_three_branches_in_100_nm_grains": 58, "lattice_thermal_diffusivity_mm2_per_s": 11, "isochoric_heat_capacity_MJ_per_m3_K": 3.3, "heat_carriers": {"median_free_path_nm": 80, "median_speed_km_per_s": 3.6, "median_lifetime_ps": 18, "percent_of_heat_capacity_that_carries_half_the_heat": 2.7}, "heat_carriers_along_the_best_direction": {"median_speed_km_per_s": 3.0, "median_lifetime_ps": 18, "percent_of_heat_capacity_that_carries_half_the_heat": 1.7}, "heat_carriers_along_the_worst_direction": {"median_speed_km_per_s": 1.2, "median_lifetime_ps": 32, "percent_of_heat_capacity_that_carries_half_the_heat": 0.31}, "frequency_below_which_heat_is_carried_cm-1": {"50%": 88, "90%": 190}, "percent_of_heat_by_frequency_cm-1": {"0 to 50": 22, "50 to 75": 16, "75 to 100": 21, "100 to 125": 14, "125 to 150": 9, "150 to 175": 5, "175 to 200": 4, "200 to 225": 3, "225 to 250": 2, "over 250": 5}, "percent_of_heat_by_branch": {"1": 14, "2": 24, "3": 32, "4": 8, "5": 5, "6": 3, "7 to 36": 12}, "modes_that_carry_the_most_heat": [{"branch": 3, "at": "q = (1/9, 0, 0)", "equivalent_wavevectors": 6, "frequency_cm-1": 44, "speed_km_per_s": 6.3, "lifetime_ps": 77, "percent_of_heat": 3.2}, {"branch": 3, "at": "q = (0, 1/9, 1/3)", "equivalent_wavevectors": 6, "frequency_cm-1": 46, "speed_km_per_s": 6.0, "lifetime_ps": 53, "percent_of_heat": 2.2}, {"branch": 3, "at": "q = (1/9, 0, 1/3)", "equivalent_wavevectors": 6, "frequency_cm-1": 46, "speed_km_per_s": 6.0, "lifetime_ps": 51, "percent_of_heat": 2.1}, {"branch": 3, "at": "q = (1/9, 1/9, 1/3)", "equivalent_wavevectors": 12, "frequency_cm-1": 77, "speed_km_per_s": 6.1, "lifetime_ps": 31, "percent_of_heat": 2.1}, {"branch": 2, "at": "q = (1/9, 0, 0)", "equivalent_wavevectors": 6, "frequency_cm-1": 27, "speed_km_per_s": 3.9, "lifetime_ps": 120, "percent_of_heat": 1.9}, {"branch": 2, "at": "q = (0, 1/9, 1/3)", "equivalent_wavevectors": 6, "frequency_cm-1": 30, "speed_km_per_s": 3.6, "lifetime_ps": 84, "percent_of_heat": 1.4}, {"branch": 3, "at": "q = (1/9, 1/9, 2/3)", "equivalent_wavevectors": 12, "frequency_cm-1": 79, "speed_km_per_s": 5.8, "lifetime_ps": 23, "percent_of_heat": 1.4}, {"branch": 2, "at": "q = (1/9, 0, 1/3)", "equivalent_wavevectors": 6, "frequency_cm-1": 28, "speed_km_per_s": 3.6, "lifetime_ps": 85, "percent_of_heat": 1.4}], "heat_capacity_weighted_anharmonic_linewidth_percent_of_frequency": 0.64, "cubic_forces_at_classical_thermal_displacements_percent_of_harmonic": 16, "four_phonon_percent_of_heat_carrying_phonons_scattering": 8, "tunnelling_percent_of_conductivity": 1}, "structure": {"cell": {"a": 6.081, "c": 12.753}, "sites": [["Co", "3a", 0, 0, 0], ["Pt", "9e", 0.5, 0, 0], ["O", "6c", 0, 0, 0.2574], ["O", "18h", 0.1587, 0.8413, 0.0718]], "relaxed_in": "r²SCAN+rVV10", "starting_structure": "a calculated one from the Alexandria database"}, "ground_state": {"method": "r²SCAN+rVV10", "program": "dft", "energy_above_hull_meV_per_atom": 98, "magnetic_order": "antiferromagnetic", "kind_of_order_is_decided_in_this_method": false}, "notes_on_the_results": {"notes": ["The conductivity would be 11% higher without four-phonon scattering, and 11% lower in the relaxation-time approximation.", "Our own correction for the longest sound waves, which phono3py's mesh samples poorly, gives 6% of the conductivity.", "By the fitted force constants, the lowest optical mode at Γ is 142 cm⁻¹, moving the atoms mostly along c, with 92% of its kinetic energy on Pt; and the lowest mode of the waves that double the cell, at q = (0, 0, 3/2), is 32 cm⁻¹, moving the atoms mostly perpendicular to c, with 76% of its kinetic energy on Pt and 16% on O (12% on O2). Under 40 cm⁻¹ the fit can be off by tens of cm⁻¹, and can hide a weak instability. A mode can be low because its atoms are heavy, so these shares needn't show which atom is held most loosely.", "A separate calculation of its harmonic spectrum, by frozen waves, found no imaginary mode at its own wavevectors.", "The remaining notes are on the crystal's structure and ground state.", "The magnetic order is undecided, since the lowest states are too close to rank with confidence."]}, "run_times": {"this_property": ["Drawing of randomly displaced supercells: 2 s on 4 vCPUs (AMD EPYC).", "r²SCAN+rVV10 single point, 50 runs (spin-polarised): from 30 s (72 atoms, 2×2×2 k-mesh) to 2.7 min (120 atoms, 2×2×2 k-mesh) on 16 vCPUs, summing to 66 min.", "PBEsol+U single point, 4 runs (24 atoms, spin-polarised): from 6 s to 11 s (both of those: 32 k-points) on 4 vCPUs (AMD EPYC), summing to 31 s.", "PBEsol+U single point (24 atoms, 200 k-points, spin-polarised): 11 s on 16 vCPUs (AMD EPYC).", "PBEsol+U search for the lowest filling of the orbitals, 2 runs (24 atoms, 16 k-points, spin-polarised, light settings): 10 to 27 s each on 4 vCPUs (AMD EPYC).", "PBEsol+U relaxation, 3 runs (24 atoms, spin-polarised): from 9 s (64 k-points, 2 steps) to 25 s (108 k-points, 9 steps) on 16 vCPUs (AMD EPYC), summing to 50 s.", "PBEsol+U single point with band energies, 2 runs (24 atoms, 196 k-points, spin-polarised): 16 s (bands at 41 k-points) and 22 s (bands at 50 k-points) on 16 vCPUs (AMD EPYC).", "PBEsol+U DFPT permittivity and Born charges with their ground state (24 atoms, 196 k-points, further k-points of its own for the field's response, spin-polarised): 92 s on 16 vCPUs (AMD EPYC).", "phono3py and FourPhonon, phonon Boltzmann transport with three-phonon scattering and randomly sampled four-phonon processes, after a fit of force constants to given forces (12 atoms, 729 three-phonon q-points): 5.3 min on 16 vCPUs (AMD EPYC).", "Together these used 20 vCPU-hours."]}}